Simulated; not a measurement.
{"formula": "KNd(CO3)2", "space_group": "Pmn2_1", "property": "electric field gradients and quadrupole couplings", "method": {"name": "r²SCAN", "program": "our DFT code", "known_error": "In our tests on 74 crystals, 83 quadrupole couplings of various elements lay typically 10% from the measured ones, and within 25% four times in five, though small ones can be far off."}, "notes": ["The gradients are for atoms at rest. Vzz is the tensor's principal value of largest size. A coupling is the size of eQVzz/h, for the isotope's tabulated quadrupole moment Q (Stone, IAEA, INDC(NDS)-0833, 2021). A site's number counts its element's sites in the structure's order.", "Any hyperfine field from the 4f moments of Nd is left out.", "The remaining notes are on the crystal's structure and ground state.", "Nd is calculated as trivalent, with its 4f electrons held in the core, so their moment and levels are left out. Its PAW file is pslibrary's, regenerated with an added f projector that was set by agreement with VASP.", "The gap in r²SCAN is usually too narrow, but the 4f levels that are left out, above all Pr's and Tb's, can really lie inside a wide gap, and make the real one narrower still."], "caution": "Some of these results are doubtful; see the notes after them.", "structure": {"cell": {"a": 9.754, "b": 6.495, "c": 8.538}, "sites": [["K", "4b", 0.2377, 0.0456, 0], ["Nd", "2a", 0, 0.4666, 0.2325], ["Nd", "2a", 0, 0.5317, 0.7343], ["C", "2a", 0, 0.9091, 0.2305], ["C", "2a", 0, 0.9734, 0.7454], ["C", "4b", 0.2496, 0.5376, 0.9253], ["O", "2a", 0, 0.1048, 0.2122], ["O", "2a", 0, 0.1696, 0.7504], ["O", "2a", 0, 0.8667, 0.8729], ["O", "2a", 0, 0.8762, 0.6131], ["O", "4b", 0.1137, 0.8079, 0.2381], ["O", "4b", 0.1337, 0.4713, 0.4923], ["O", "4b", 0.1387, 0.4651, 0.984], ["O", "4b", 0.2455, 0.6164, 0.7863]], "relaxed_in": "r²SCAN", "starting_structure": "a calculated one from the Materials Project"}, "values": {"sites": {"K": {"Vzz_1e21_V_per_m2": -2.27, "asymmetry": 0.62, "Vzz_axis": "at 38° to its shortest bond (to O)", "isotope": "39K", "quadrupole_coupling_size_MHz": 3.31, "highest_NQR_line_MHz": 1.75}, "Nd1": {"Vzz_1e21_V_per_m2": null}, "Nd2": {"Vzz_1e21_V_per_m2": null}, "C1": {"Vzz_1e21_V_per_m2": 3.01, "asymmetry": 0.09}, "C2": {"Vzz_1e21_V_per_m2": 2.99, "asymmetry": 0.06}, "C3": {"Vzz_1e21_V_per_m2": 2.93, "asymmetry": 0.04}, "O1": {"Vzz_1e21_V_per_m2": 12.2, "asymmetry": 0.96, "isotope": "17O", "quadrupole_coupling_size_MHz": 7.52, "highest_NQR_line_MHz": 2.0}, "O2": {"Vzz_1e21_V_per_m2": -12.6, "asymmetry": 0.89, "isotope": "17O", "quadrupole_coupling_size_MHz": 7.8, "highest_NQR_line_MHz": 2.1}, "O3": {"Vzz_1e21_V_per_m2": 11.4, "asymmetry": 0.87, "isotope": "17O", "quadrupole_coupling_size_MHz": 7.05, "highest_NQR_line_MHz": 1.9}, "O4": {"Vzz_1e21_V_per_m2": 11.4, "asymmetry": 0.9, "isotope": "17O", "quadrupole_coupling_size_MHz": 7.06, "highest_NQR_line_MHz": 1.9}, "O5": {"Vzz_1e21_V_per_m2": 11.4, "asymmetry": 0.8, "isotope": "17O", "quadrupole_coupling_size_MHz": 7.05, "highest_NQR_line_MHz": 1.93}, "O6": {"Vzz_1e21_V_per_m2": 11.4, "asymmetry": 0.94, "isotope": "17O", "quadrupole_coupling_size_MHz": 7.04, "highest_NQR_line_MHz": 1.88}, "O7": {"Vzz_1e21_V_per_m2": 11.9, "asymmetry": 0.83, "isotope": "17O", "quadrupole_coupling_size_MHz": 7.37, "highest_NQR_line_MHz": 2.0}, "O8": {"Vzz_1e21_V_per_m2": 10.9, "asymmetry": 0.77, "isotope": "17O", "quadrupole_coupling_size_MHz": 6.74, "highest_NQR_line_MHz": 1.85}}}, "ground_state": {"method": "r²SCAN", "program": "our DFT code", "energy_above_hull_meV_per_atom": 0, "magnetic_order_without_4f_moments": "none"}, "notes_on_the_results": {"notes": ["In 10²¹ V/m², Vzz comes out as +8.6 (asymmetry 0.79) at Nd1 and −5.29 (asymmetry 1.00) at Nd2. That isn't given as a value, since the 4f electrons are frozen as a round shell, which leaves out their own gradient.", "Where the asymmetry is near 1, Vzz's sign and axis say little."]}, "run_times": {"this_property": ["Our DFT code, r²SCAN single point with electric field gradients (40 atoms, 72 k-points): 23 s on 16 vCPUs (AMD EPYC)."]}}